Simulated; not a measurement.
{"formula": "ZrTi3As4", "space_group": "P3m1", "property": "plasma frequency and Fermi velocity", "method": {"name": "r²SCAN", "program": "The DFT code and BoltzTraP2 26.3.1", "known_error": "In our tests on 28 metals, its plasma frequencies missed the measured ones by 13% in the median and were mostly too high, most of all in the magnets Fe and FeSn, at 1.7 and 2.6 times the measured."}, "notes": ["BoltzTraP2 interpolated the bands from 1230 irreducible k-points. The sums over the Fermi surface are at 300 K, without spin–orbit coupling. The plasma frequency is Drude's, unscreened. All electrons are taken to have one mean free path λ, which isn't calculated. Correlations that make electrons heavier are left out."], "values": {"plasma_frequency_eV": 2.49, "rms_fermi_velocity_1e5_m_per_s": 3.09, "resistivity_times_mean_free_path_1e-16_ohm_m2": 26.0, "lowest_plasma_frequency_eV": 1.9, "highest_plasma_frequency_eV": 2.74, "resistivity_times_mean_free_path_along_best_axis_1e-16_ohm_m2": 22.5, "resistivity_times_mean_free_path_along_worst_axis_1e-16_ohm_m2": 37.9}, "structure": {"cell": {"a": 3.694, "c": 12.24}, "sites": [["Zr", "1a", 0, 0, 0], ["Ti", "1a", 0, 0, 0.2721], ["Ti", "1b", "1/3", "2/3", 0.4992], ["Ti", "1b", "1/3", "2/3", 0.7578], ["As", "1a", 0, 0, 0.6281], ["As", "1b", "1/3", "2/3", 0.1433], ["As", "1c", "2/3", "1/3", 0.3856], ["As", "1c", "2/3", "1/3", 0.8688]], "relaxed_in": "r²SCAN", "starting_structure": "a calculated one from the Open Quantum Materials Database"}, "ground_state": {"method": "r²SCAN", "program": "dft", "energy_above_hull_meV_per_atom": 9, "magnetic_order": "none"}, "notes_on_the_results": {"notes": ["The plasma frequency is 2.74 eV in the ab plane and 1.90 along c, with a root mean square of 2.49. On their own k-mesh, these sums have 0.45 states per eV and atom at the Fermi level.", "The resistivity times λ is 22.5 × 10⁻¹⁶ Ω m² in the ab plane and 37.9 along c, with a harmonic mean of 26.0."]}, "run_times": {"this_property": ["r²SCAN single point with band energies (8 atoms, 432 k-points, bands at 77 k-points): 37 s on 4 vCPUs (AMD EPYC).", "r²SCAN single point with band energies, 6 runs (8 atoms, 432 k-points): from 14 s (bands at 182 k-points) to 27 s (bands at 320 k-points) on 16 vCPUs (AMD EPYC), summing to 2.1 min.", "BoltzTraP2, band interpolation and Boltzmann transport, 4 runs (8 atoms, 9 bands): from 3 s (77 irreducible k-points) to 12 s (1,230 irreducible k-points) on 4 vCPUs (Intel Xeon), summing to 23 s.", "Together these used 37 vCPU-minutes."]}}